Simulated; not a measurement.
{"formula": "RbFeF4", "space_group": "P4/mbm", "property": "orbital make-up of the electronic states", "method": {"name": "r²SCAN+U (U = 2.5 eV on Fe), with Löwdin's projections of the states", "program": "our DFT code", "known_error": "In our tests on eleven compounds of Cr to Ni, VASP's U, which acts on other orbitals than our DFT code's, gave the d states 1 to 9 points more of the valence edge, in one made the lowest empty state another band's, and moved the d states' centre up by up to 0.4 eV and the anion's p down by up to 0.6 in the five where those were compared, while another choice of orbitals often changes a share by 10 to 60% of itself."}, "notes": ["Our DFT code projects the states on free atoms' orbitals, made orthogonal by Löwdin's method, and our own script averages over energy, so counts and shares are approximate.", "A shell's centre is the mean energy of the middle 80% of its filled states, over all its element's atoms, and its marks are the means around their 10% and 90% points. Its count includes its share of the bonds, so a formally empty shell has one too.", "What a shell has below the lowest energy that is counted, as in the 2s bands of N, O and F, is left out, so its count can be short.", "Energies are from the valence-band top, and states are counted down to −12 eV, or −17 for Rb 4p. A shell may have gaps between its marks, so its centre is a mean and needn't be a level. Weight in a distant band can pull a mark far out, and the centre too.", "The U lowers the filled states of the shell that it acts on and raises the empty ones, so these figures depend on its size.", "The shares of the highest filled and the lowest empty state are means over any states that are degenerate with them. Those within 0.3 eV can differ, since a flatter band nearby can outweigh that state.", "The rest of the states lies in shells that aren't named, such as most elements' outer s, or in no orbital, as between the atoms. Most metals' empty p shells aren't projected on, so their neighbours' counts and shares take in part of that weight.", "These states are calculated without spin–orbit coupling, which would split Rb 4p.", "The remaining notes are on the crystal's structure and ground state.", "A real form can lie above another if it is made at high pressure or temperature. DFT can also misrank two forms, as r²SCAN puts rutile above anatase, and hcp Co above bcc.", "In our tests on five chlorides and bromides, the gap in r²SCAN with a U was up to 1.5 eV too narrow. We have tested no fluoride, whose gap may be several eV too narrow.", "r²SCAN+U can choose the wrong magnetic order, or give one to a crystal that really has none."], "values": {"filled_shells": {"Rb 4p": {"electrons_per_atom": 6.0, "centre_eV": -7.72, "lower_mark_eV": -8.0, "upper_mark_eV": -7.4}, "Fe 3d": {"electrons_per_atom": 5.5, "centre_eV": -5.15, "lower_mark_eV": -6.6, "upper_mark_eV": -1.4}, "F 2p": {"electrons_per_atom": 5.7, "centre_eV": -2.25, "lower_mark_eV": -4.8, "upper_mark_eV": -1.1}}, "shares_within_0.3_eV_of_the_valence_band_top_percent": {"F 2p": 71, "Fe 3d": 27, "the rest": 3}, "shares_within_0.3_eV_of_the_conduction_band_bottom_percent": {"Fe 3d": 92, "F 2p": 8, "the rest": 1}, "shares_of_the_highest_filled_state_percent": {"F 2p": 73, "Fe 3d": 25, "the rest": 2}, "shares_of_the_lowest_empty_state_percent": {"Fe 3d": 94, "F 2p": 6}}, "structure": {"cell": {"a": 5.363, "c": 6.443}, "sites": [["Rb", "2c", 0, 0.5, 0.5], ["Fe", "2a", 0, 0, 0], ["F", "4e", 0, 0, 0.2934], ["F", "4g", 0.1868, 0.6868, 0]], "relaxed_in": "r²SCAN+U (U = 2.5 eV on Fe)", "starting_structure": "a calculated one from the Materials Project"}, "ground_state": {"method": "r²SCAN+U", "program": "our DFT code", "energy_above_hull_meV_per_atom": 7, "magnetic_order": "antiferromagnetic"}, "notes_on_the_results": {"notes": ["The highest energy at which Rb 4p holds most of the states is −7.32 eV, and the next band begins 0.35 eV above that.", "The remaining notes are on the crystal's structure and ground state.", "The crystal lies 7 meV per atom above another structure of this formula, a measured one (COD 1000439) in space group Pbcm."]}, "run_times": {"this_property": ["Our DFT code, r²SCAN+U single point with density of states (24 atoms, 75 k-points, 605-point k-mesh for the density of states, spin-polarised): 33 s on 16 vCPUs (AMD EPYC)."]}}